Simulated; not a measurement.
{"formula": "Ba3SrMg4F16", "space_group": "Cm", "property": "refractive index and optical absorption", "method": {"name": "r²SCAN by independent particles, moved to HSE06's gap, without excitons, local fields, phonons or spin–orbit coupling", "program": "dft", "known_error": "In our tests on 54 crystals with direct gaps over 1.2 eV, it missed the refractive index measured below the gap by 3% on average, while Abbe numbers were about a quarter too high, and absorption near the edge was often only half the measured."}, "notes": ["The onsets rest on HSE06's gap, which is too narrow in such halides, and leave out excitons, which lower a real edge and so take back part of that error. In our tests on five, that gap lay from 1.5 eV under the measured edge of absorption to 0.3 above it.", "The remaining notes are on the crystal's structure and ground state.", "The gap of a halide in r²SCAN is typically 25 to 35% too narrow, by our tests."], "values": {"refractive_index_at_long_wavelengths": 1.47, "electronic_permittivity": 2.16, "refractive_index_at_589_nm": 1.47, "refractive_index_at_589_nm_by_polarisation": {"perpendicular to the bc plane": 1.46, "along c": 1.48, "along b": 1.48}, "birefringence_at_long_wavelengths": 0.015, "birefringence_at_589_nm": 0.016, "abbe_number": 100, "onset_of_direct_absorption_at_1_per_μm_eV": 9.28, "onset_above_band_gap_eV": 0.16, "onset_of_direct_absorption_at_10_per_μm_eV": 9.95, "direct_absorption_at_589_nm_per_μm": 0, "efficiency_of_an_ideal_solar_cell_0.5_μm_thick_by_direct_absorption_percent": 0.0}, "structure": {"cell": {"a": 18.437, "b": 4.078, "c": 11.54, "beta": 128.23}, "sites": [["Ba", "2a", 0, 0, 0], ["Ba", "2a", 0.0045, 0, 0.5017], ["Ba", "2a", 0.2978, 0, 0.0508], ["Sr", "2a", 0.3107, 0, 0.5657], ["Mg", "2a", 0.5651, 0, 0.7959], ["Mg", "2a", 0.5645, 0, 0.2948], ["Mg", "2a", 0.7357, 0, 0.2246], ["Mg", "2a", 0.7368, 0, 0.7118], ["F", "2a", 0.0662, 0, 0.2939], ["F", "2a", 0.0724, 0, 0.7984], ["F", "2a", 0.2303, 0, 0.212], ["F", "2a", 0.2334, 0, 0.6995], ["F", "2a", 0.4524, 0, 0.5863], ["F", "2a", 0.4513, 0, 0.0855], ["F", "2a", 0.4791, 0, 0.8396], ["F", "2a", 0.482, 0, 0.3459], ["F", "2a", 0.6193, 0, 0.1908], ["F", "2a", 0.6258, 0, 0.6991], ["F", "2a", 0.6745, 0, 0.0031], ["F", "2a", 0.676, 0, 0.4977], ["F", "2a", 0.8095, 0, 0.4383], ["F", "2a", 0.8153, 0, 0.9257], ["F", "2a", 0.846, 0, 0.2355], ["F", "2a", 0.8474, 0, 0.7217]], "relaxed_in": "r²SCAN", "starting_structure": "a calculated one from the Materials Project"}, "ground_state": {"method": "r²SCAN", "program": "dft", "energy_above_hull_meV_per_atom": 14, "magnetic_order": "none"}, "notes_on_the_results": {"notes": ["Every transition is moved up by 1.31 eV, which makes the least direct gap 9.24 eV, as in HSE06. The band gap in HSE06 is 9.12 eV, and without phonons nothing is absorbed between the two.", "The transition across r²SCAN's least direct gap, at Γ, is allowed: its Kane energy 2|p|²/m is 1.90 eV, as a mean over polarisations. Another strong transition lies only 0.06 eV higher, and isn't counted.", "The polarisations' onsets lie close together: their spread, from where one reaches 1 per μm to where all do, is 0.07 eV.", "Up to 16 eV, the mean ε₂, smoothed, has a peak of 2.9 at 12.7 eV."]}, "run_times": {"this_property": ["HSE06 single point with band energies (24 atoms, 24 k-points, bands at 4 k-points): 34 s on 16 vCPUs (AMD EPYC).", "r²SCAN single point with independent-particle optics, 2 runs (24 atoms, 48 k-points): 60 s (1 k-point for the optics, 79 empty bands) and 21 min (108 empty bands) on 4 vCPUs (AMD EPYC).", "Together these used 98 vCPU-minutes."]}}